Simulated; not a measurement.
{"formula": "Ba3BiFe2O8", "space_group": "P-3m1", "property": "band gap", "method": {"name": "HSE06, without phonons or spin–orbit coupling, but for the values that name the coupling", "program": "dft", "known_error": "In our tests on 44 magnetic insulators of 3d metals, HSE06 missed the measured gap, mostly an edge of absorption, by 0.7 eV on average, and was usually too wide."}, "notes": ["Whether the gap is direct is judged in the zone of the magnetic cell, which is twice as large as the crystal's primitive cell and folds its bands.", "That is with the moments along c, and is only an estimate, since a magnet's band edges may be other states in the two methods.", "The remaining notes are on the crystal's structure and ground state.", "r²SCAN+U can choose the wrong magnetic order, or give one to a crystal that really has none."], "structure": {"cell": {"a": 5.978, "c": 7.561}, "sites": [["Ba", "1a", 0, 0, 0], ["Ba", "2d", "1/3", "2/3", 0.3421], ["Bi", "1b", 0, 0, 0.5], ["Fe", "2d", "1/3", "2/3", 0.7898], ["O", "2d", "1/3", "2/3", 0.0252], ["O", "6i", 0.1686, 0.8314, 0.6829]], "relaxed_in": "r²SCAN+U (U = 2.5 eV on Fe)", "starting_structure": "a calculated one from the Alexandria database"}, "values": {"band_gap_eV": 1.49, "gap_type": "indirect", "least_direct_gap_eV": 1.64, "band_gap_with_spin_orbit_eV": 1.5, "sizes_of_the_largest_moments_within_atomic_spheres_μB": {"Fe": 3.59, "O": 0.22}}, "ground_state": {"method": "r²SCAN+U", "program": "dft", "energy_above_hull_meV_per_atom": 74, "band_gap_eV": 1.06, "band_gap_with_spin_orbit_eV": 1.07, "magnetic_order": "antiferromagnetic"}, "notes_on_the_results": {"notes": ["The gap with spin–orbit coupling is HSE06's, plus the 0.01 eV that the coupling adds to the gap in r²SCAN+U on this structure."]}, "run_times": {"this_property": ["HSE06 single point with band energies (28 atoms, 36 k-points, bands at 4 k-points, spin-polarised): 70 s on 32 vCPUs (AMD EPYC).", "PBEsol+U single point (28 atoms, 9 k-points, spin-polarised): 11 s on 4 vCPUs (AMD EPYC).", "HSE06 single point (28 atoms, 36 k-points, spin-polarised): 55 s on 16 vCPUs (AMD EPYC).", "Together these used 53 vCPU-minutes."]}}